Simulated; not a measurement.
{"formula": "Sr3Ge2B6O16", "space_group": "P-1", "property": "point defect", "of": {"defect": "Be on B's site", "site": ["B", "2i", 0.2707, 0.7422, 0.3042]}, "method": {"name": "HSE06 supercell at one k-point, with the atoms held where r²SCAN left them after a search in PBEsol, and corrected for its size", "program": "VASP 6.6.1, with our DFT code for the band gap and the permittivities, and pydefect 0.10.1 for the correction", "known_error": "Only two deep acceptors' levels were checked, which were 0.06 and 0.13 eV deeper than measured; it binds localised holes less deeply than our study in r²SCAN, by up to 2 eV in the widest gaps."}, "notes": ["Charges from +1 to −1 were calculated, in a supercell of 108 atoms whose images lie 10.2 Å apart. There, at one mean-value k-point, away from Γ, VASP relaxed twelve defect structures with PBEsol, and then, with r²SCAN, the best at each charge that the defect held. A relaxation stops, often at its first step in the second functional, once it is predicted to gain under 4 meV more in the first or 8 meV in the second, and that gain is counted. One that runs out of steps may have up to 50 meV left. The size correction (after Kumagai and Oba) uses a static permittivity of 7.4 to 9.2 by axis. Of three sites it is on the one that is lowest at a charge of −1, by 0.10 and 0.99 eV in PBEsol. Its other charges were started only there, and on another site its levels may differ.", "Only the nearest neighbours are listed, so longer bonds may be left out.", "The remaining notes are on the crystal's structure and ground state.", "The gap in r²SCAN is typically 20 to 30% too narrow, by our tests."], "caution": "Some of these results are doubtful; see the notes after them.", "values": {"host_band_gap_eV": 6.61, "stable_charges": [0, -1], "further_charges_may_be_stable": true, "transition_levels": [{"charges": "0/-1", "above_valence_band_eV": 1.11, "below_conduction_band_eV": 5.5}]}, "structure": {"cell": {"a": 5.005, "b": 7.343, "c": 8.483, "alpha": 76.49, "beta": 77.2, "gamma": 89.74}, "sites": [["Sr", "1a", 0, 0, 0], ["Sr", "2i", 0.0967, 0.593, 0.7575], ["Ge", "2i", 0.2991, 0.1856, 0.553], ["B", "2i", 0.2707, 0.7422, 0.3042], ["B", "2i", 0.46, 0.3117, 0.9606], ["B", "2i", 0.4611, 0.0903, 0.2409], ["O", "2i", 0.0293, 0.3074, 0.6406], ["O", "2i", 0.1869, 0.3216, 0.9883], ["O", "2i", 0.266, 0.1827, 0.3535], ["O", "2i", 0.2935, 0.9639, 0.6885], ["O", "2i", 0.3312, 0.9347, 0.2043], ["O", "2i", 0.3748, 0.6112, 0.1974], ["O", "2i", 0.3871, 0.704, 0.454], ["O", "2i", 0.409, 0.7719, 0.9147]], "relaxed_in": "r²SCAN", "starting_structure": "a measured one from the Crystallography Open Database"}, "ground_state": {"method": "r²SCAN", "program": "our DFT code", "energy_above_hull_meV_per_atom": 0, "magnetic_order": "none"}, "notes_on_the_results": {"notes": ["VASP then ran HSE06 on two of the defect's structures and on the perfect cell, with the atoms held. Those are the states that were stable in r²SCAN or might become so, and the hybrid hasn't tested any other charge. The valence-band top is the perfect cell's highest level, moved by r²SCAN's step from its k-point to the true top, and the gap of 6.6 eV is HSE06's by our DFT code.", "As the Fermi level rises through the gap, the defect's charge goes from 0 to −1. (0/−1) lies 1.11 eV above the valence-band top and 5.50 eV below the conduction-band bottom. No positive state was found to be stable in the gap (but no starting structure put a second hole into the first one's distortion).", "Counting from the valence-band top, the study from r²SCAN's energies, in the same gap, has (0/−1) at 1.90 eV. That study's energy at a charge of 0 isn't plain r²SCAN's, whose self-interaction tends to spread a carrier. The trapped hole's energy is taken from its orbital, as calculated in the same structure without that carrier.", "At a charge of −1, it has 4 O at 1.61 to 1.65 Å, where B had 4 O at 1.46 to 1.49 Å. At a charge of 0, with one unpaired electron and 75% of the atoms' spin on one O, it has 4 O at 1.57 to 1.75 Å, where B had 4 O at 1.46 to 1.49 Å.", "With self-interaction taken out, the study in r²SCAN traps a hole 1.90 eV from the valence-band top, at a charge of 0. Methods can differ by half an eV or more on such a carrier, even on one structure.", "HSE06 often makes so wide a gap too narrow, by a few tenths of an eV or, in the widest, by over 2 eV, so levels may lie further from one edge or both than is given, and one just inside the true gap may be missed."]}, "run_times": {"this_property": ["Our DFT code, r²SCAN single point (27 atoms, 36 k-points): 20 s on 4 vCPUs (Intel Xeon).", "Our DFT code, HSE06 single point with band energies (27 atoms, 24 k-points, bands at 1 k-point): 2.9 min on 16 vCPUs (Intel Xeon).", "Our DFT code, r²SCAN single point with band energies (27 atoms, 72 k-points, bands at 4 k-points): 16 s on 16 vCPUs (Intel Xeon).", "Our DFT code, r²SCAN DFPT Γ-point phonons, permittivity and Born charges with their ground state (27 atoms, 36 k-points, further k-points of its own for the field's response): 73 s on 16 vCPUs (AMD EPYC).", "pydefect, finite-size charge corrections, 21 runs: 2 to 9 s each on 4 vCPUs, summing to 63 s.", "Its runs, timed or not, include those on the perfect crystal, and the semilocal search for the defect's structures."]}}